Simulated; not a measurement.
{"formula": "Ba2InZrO6", "space_group": "Fm-3m", "property": "Bader charges", "method": {"name": "r²SCAN, with Bader's analysis of the density", "program": "our DFT code", "known_error": "In our tests on over 100 crystals, our DFT code's and VASP's mean charges of an element differed by 0.01 e in the median, and by about 0.3 e at most, in perchlorates, where our DFT code's match a calculation with all the electrons."}, "notes": ["A Bader charge is not an oxidation state: in a salt it's usually smaller, and in an alloy it also counts how the atoms share the space.", "Our own script averages the atoms' charges, and gives any maximum of the density on a bond between two like atoms of a non-metal or metalloid to those atoms.", "Electrons between the atoms, as in an electride, count as an atom's unless the density has a maximum there.", "The remaining notes are on the crystal's structure and ground state.", "r²SCAN can give a metal moments that are too large, or that the real one lacks, and can choose the wrong order."], "caution": "The crystal's structure or ground state is in some doubt; see the notes after the results.", "values": {"mean_charges_e": {"Ba": 1.59, "In": 1.98, "Zr": 2.62, "O": -1.3}, "mean_basin_volumes_Å3": {"Ba": 23.0, "In": 11.0, "Zr": 9.8, "O": 14.0}}, "structure": {"cell": {"a": 8.451}, "sites": [["Ba", "8c", 0.25, 0.25, 0.25], ["In", "4a", 0, 0, 0], ["Zr", "4b", 0.5, 0.5, 0.5], ["O", "24e", 0.2538, 0, 0]], "relaxed_in": "r²SCAN", "starting_structure": "a calculated one from the Materials Project"}, "ground_state": {"method": "r²SCAN", "program": "our DFT code", "energy_above_hull_meV_per_atom": 67, "magnetic_order": "ferromagnetic"}, "notes_on_the_results": {"notes": ["The remaining notes are on the crystal's structure and ground state.", "The crystal's carriers and moments are those of holes in its anions' p bands. A functional without exact exchange spreads such holes too far, and so can a hybrid on the same symmetric structure. A real crystal would probably trap them, on single anions or in bonds between two, and not be a magnetic metal."]}, "run_times": {"this_property": ["Our DFT code, r²SCAN single point with Bader charges (10 atoms, 9×9×9 k-mesh, spin-polarised): 32 s on 4 vCPUs (AMD EPYC)."]}}